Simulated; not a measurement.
{"formula": "TaON", "space_group": "I4_1md", "property": "lattice thermal conductivity", "of": {"temperature_K": 300}, "method": {"name": "the phonons' Boltzmann equation with three-phonon, four-phonon and isotope scattering, and wave-like tunnelling between branches, on forces from r²SCAN", "program": "The DFT code, phono3py 4.13 and FourPhonon 1.3, with our own scripts for the force constants", "known_error": "In our test of r²SCAN near 300 K on 44 crystals that are bonded in three dimensions, it lay typically 13% above single crystals' measured values and 50% above polycrystals', and one in ten was off by a factor of 2."}, "notes": ["The conductivity is a mean over directions, for the perfect lattice as it is at 0 K, whether or not that survives to this temperature.", "The force constants were fitted to the forces in 156 randomly displaced supercells, with Born charges found by perturbation theory with r²SCAN.", "The strongest bonds set the cubic forces' share, which says little of a loosely held atom.", "The carriers' medians are weighted by the heat that each mode carries, and that of the free path needn't be the product of the other two. These medians follow whichever modes still carry the heat, so more scattering can raise them.", "The carriers' speed along a direction is only its part that way, and the figures that name no direction are of the mean.", "Branches are counted from the lowest at each wavevector.", "The phonons' mesh has 2,250 wavevectors, and a listed mode's share of the heat is that of all its equivalent wavevectors together. The modes nearest Γ also stand for the longer waves that the mesh misses, so their shares, and those of the lowest frequencies, depend on the mesh.", "Tunnelling between branches is in the conductivity, and is left out of the shares of the heat and of the medians.", "The crystal is taken as perfectly ordered, and any mixing of its elements on one kind of site, as in a solid solution, would usually lower the conductivity, and greatly if their masses differ widely.", "Wavevectors q are in the reciprocal axes of the conventional cell.", "The values leave out spin–orbit coupling.", "The remaining notes are on the crystal's structure and ground state.", "The gap in r²SCAN is typically 20 to 30% too narrow, by our tests."], "structure": {"cell": {"a": 3.907, "c": 10.279}, "sites": [["Ta", "4a", 0, 0, 0], ["O", "4a", 0, 0, 0.2279], ["N", "4a", 0, 0, 0.8112]], "relaxed_in": "r²SCAN", "starting_structure": "a calculated one from the Alexandria database"}, "values": {"conductivity_W_per_m_K": 13, "conductivity_by_axis_W_per_m_K": {"a": 16, "b": 16, "c": 6.7}, "isotopically_pure_conductivity_W_per_m_K": 13, "conductivity_in_100_nm_grains_W_per_m_K": 7.3, "conductivity_by_axis_within_one_100_nm_grain_W_per_m_K": {"a": 9.6, "b": 9.6, "c": 2.7}, "frequency_below_which_heat_is_carried_in_100_nm_grains_cm-1": {"50%": 115, "90%": 261}, "percent_of_heat_by_the_lowest_three_branches_in_100_nm_grains": 63, "lattice_thermal_diffusivity_mm2_per_s": 5.5, "isochoric_heat_capacity_MJ_per_m3_K": 2.33, "heat_carriers": {"median_free_path_nm": 45, "median_speed_km_per_s": 2.8, "median_lifetime_ps": 13, "percent_of_heat_capacity_that_carries_half_the_heat": 1.2}, "heat_carriers_along_the_best_direction": {"median_speed_km_per_s": 2.6, "median_lifetime_ps": 9.4, "percent_of_heat_capacity_that_carries_half_the_heat": 1.0}, "heat_carriers_along_the_worst_direction": {"median_speed_km_per_s": 2.1, "median_lifetime_ps": 73, "percent_of_heat_capacity_that_carries_half_the_heat": 0.09}, "frequency_below_which_heat_is_carried_cm-1": {"50%": 59, "90%": 211}, "percent_of_heat_by_frequency_cm-1": {"0 to 50": 43, "50 to 100": 22, "100 to 150": 17, "150 to 200": 6, "200 to 250": 5, "250 to 300": 2, "over 300": 5}, "percent_of_heat_by_branch": {"1": 34, "2": 21, "3": 23, "4": 5, "5": 5, "6": 2, "7 to 18": 10}, "modes_that_carry_the_most_heat": [{"branch": 2, "at": "q = (1/15, 0, 0)", "equivalent_wavevectors": 4, "frequency_cm-1": 15, "speed_km_per_s": 2.6, "lifetime_ps": 870, "percent_of_heat": 7.7}, {"branch": 1, "at": "q = (1/15, 0, 0)", "equivalent_wavevectors": 4, "frequency_cm-1": 15, "speed_km_per_s": 2.8, "lifetime_ps": 520, "percent_of_heat": 5.2}, {"branch": 1, "at": "q = (1/15, 0, 1/5)", "equivalent_wavevectors": 8, "frequency_cm-1": 23, "speed_km_per_s": 2.6, "lifetime_ps": 300, "percent_of_heat": 5.0}, {"branch": 1, "at": "q = (1/15, 1/15, 0)", "equivalent_wavevectors": 4, "frequency_cm-1": 21, "speed_km_per_s": 2.8, "lifetime_ps": 280, "percent_of_heat": 2.5}, {"branch": 3, "at": "q = (0, 0, 1/5)", "equivalent_wavevectors": 2, "frequency_cm-1": 35, "speed_km_per_s": 5.4, "lifetime_ps": 97, "percent_of_heat": 2.2}, {"branch": 3, "at": "q = (1/15, 0, 1/5)", "equivalent_wavevectors": 8, "frequency_cm-1": 52, "speed_km_per_s": 6.1, "lifetime_ps": 20, "percent_of_heat": 1.8}, {"branch": 1, "at": "q = (2/15, 1/15, 0)", "equivalent_wavevectors": 8, "frequency_cm-1": 35, "speed_km_per_s": 3.1, "lifetime_ps": 89, "percent_of_heat": 1.6}, {"branch": 1, "at": "q = (0, 0, 1/5)", "equivalent_wavevectors": 2, "frequency_cm-1": 16, "speed_km_per_s": 2.4, "lifetime_ps": 330, "percent_of_heat": 1.5}], "heat_capacity_weighted_anharmonic_linewidth_percent_of_frequency": 2.3, "cubic_forces_at_classical_thermal_displacements_percent_of_harmonic": 13, "four_phonon_percent_of_heat_carrying_phonons_scattering": 10, "tunnelling_percent_of_conductivity": 2}, "ground_state": {"method": "r²SCAN", "program": "dft", "energy_above_hull_meV_per_atom": 74, "magnetic_order": "none"}, "notes_on_the_results": {"notes": ["The conductivity would be 11% higher without four-phonon scattering, and unchanged in the relaxation-time approximation.", "Our own correction for the longest sound waves, which phono3py's mesh samples poorly, gives 13% of the conductivity.", "The grains' walls are taken to scatter every phonon. The conductivity in grains includes 0.30 W/(m K) of tunnelling, which was calculated again with the walls' scattering added to the modes' widths. The values by axis within one grain include tunnelling.", "By the fitted force constants, the lowest optical mode at Γ is 103 cm⁻¹, moving the atoms mostly perpendicular to c, with 98% of its kinetic energy on Ta; and the lowest mode of the waves that double the cell, at the zone-boundary point q = (0, 0, 1), is 52 cm⁻¹, moving the atoms mostly perpendicular to c, with 86% of its kinetic energy on Ta. A mode can be low because its atoms are heavy, so these shares needn't show which atom is held most loosely.", "A separate calculation of its harmonic spectrum, by frozen waves, found no imaginary mode at its own wavevectors.", "The remaining notes are on the crystal's structure and ground state.", "The crystal lies 74 meV per atom above another structure of this formula, a measured one (COD 1525454) in space group P2_1/c."]}, "run_times": {"this_property": ["Drawing of randomly displaced supercells: 2 s on 4 vCPUs (AMD EPYC).", "r²SCAN single point, 158 runs: from 6 s (18 atoms, 18 k-points) to 23 s (30 atoms, 20 k-points) on 4 vCPUs (AMD EPYC), summing to 34 min.", "r²SCAN single point, 2 runs (30 atoms, 48 k-points): 9 to 11 s each on 16 vCPUs (AMD EPYC).", "r²SCAN DFPT permittivity and Born charges with their ground state (6 atoms, 200 k-points, further k-points of its own for the field's response): 15 s on 4 vCPUs (AMD EPYC).", "phono3py and FourPhonon, phonon Boltzmann transport with three-phonon scattering and randomly sampled four-phonon processes, after a fit of force constants to given forces (6 atoms, 2,250 three-phonon q-points): 3.5 min on 16 vCPUs (Intel Xeon).", "Together these used 3.3 vCPU-hours."]}}